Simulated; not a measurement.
{"formula": "KAgSc2Br8", "space_group": "P2/m", "property": "refractive index and optical absorption", "method": {"name": "r²SCAN+rVV10 by independent particles, moved to HSE06's gap, without excitons, local fields, phonons or spin–orbit coupling", "program": "dft", "known_error": "In our tests on 54 crystals with direct gaps over 1.2 eV, it missed the refractive index measured below the gap by 3% on average, while Abbe numbers were about a quarter too high, and absorption near the edge was often only half the measured."}, "notes": ["The onsets share the error of HSE06's gap. In our tests on 80 compounds of Cu or Ag, HSE06 missed the measured gap by 0.35 eV on average, and was usually too narrow.", "The remaining notes are on the crystal's structure and ground state.", "r²SCAN+rVV10 puts Cu's and Ag's filled d levels too high, so such a compound's gap is typically 1 to 2 eV too narrow, and can close."], "caution": "Some of these results are doubtful; see the notes after them.", "structure": {"cell": {"a": 6.514, "b": 8.021, "c": 6.894, "beta": 93.26}, "sites": [["K", "1a", 0, 0, 0], ["Ag", "1b", 0, 0.5, 0], ["Sc", "2l", 0.5, 0.2572, 0.5], ["Br", "2m", 0.2737, 0, 0.6276], ["Br", "2n", 0.2614, 0.5, 0.6389], ["Br", "4o", 0.2802, 0.2705, 0.1753]], "relaxed_in": "r²SCAN+rVV10", "starting_structure": "a calculated one from the Alexandria database"}, "values": {"refractive_index_at_long_wavelengths": 1.95, "electronic_permittivity": 3.82, "refractive_index_at_589_nm": 2.03, "refractive_index_at_589_nm_by_polarisation": {"at 37° from a": 1.94, "along b": 2.01, "at 40° from c": 2.12}, "birefringence_at_long_wavelengths": 0.147, "birefringence_at_589_nm": 0.182, "abbe_number": 17, "onset_of_direct_absorption_at_1_per_μm_eV": 3.74, "onset_above_band_gap_eV": 0.57, "onset_of_direct_absorption_at_10_per_μm_eV": 3.82, "direct_absorption_at_589_nm_per_μm": 0, "efficiency_of_an_ideal_solar_cell_0.5_μm_thick_by_direct_absorption_percent": 0.9}, "ground_state": {"method": "r²SCAN+rVV10", "program": "dft", "energy_above_hull_meV_per_atom": 73, "magnetic_order": "none"}, "notes_on_the_results": {"notes": ["Every transition is moved up by 1.01 eV, which makes the least direct gap 3.30 eV, as in HSE06. The band gap in HSE06 is 3.17 eV, and without phonons nothing is absorbed between the two.", "The transition across r²SCAN+rVV10's least direct gap, at Γ, is forbidden or nearly so: its Kane energy 2|p|²/m is under 0.01 eV. The first transition at that point whose mean Kane energy is 1 eV or more lies 2.05 eV higher.", "Direct absorption that is under 1 per μm, but can still matter in a thick piece, begins at the least direct gap of 3.30 eV.", "Some polarisation reaches 1 per μm at 3.31 eV, but from 3.42 to 3.72 eV none does, and only at 3.77 eV do they all. The first polarisation lies along b and the last at 42° from c, 90° apart. In between, the strongest absorption falls back to 0.23 per μm, at 3.50 eV.", "Up to 10 eV, the mean ε₂, smoothed by 0.1 eV, has peaks of 1.9 at 4.1 eV, 3.9 at 5.4 eV, 3.4 at 7.0 eV and 3.0 at 8.4 eV.", "Sunlight (AM1.5G) offers 1.2 mA/cm² above the band gap of 3.17 eV, of which a film 500 nm thick on a mirror, with no reflection at its front, absorbs 0.3 by direct transitions. With only the radiative loss of a perfect absorber with that gap, a film's efficiency would be 0.9%.", "A weaker band lies below the main absorption, and the onset at 1 per μm may be either's."]}, "run_times": {"this_property": ["HSE06 single point with band energies (12 atoms, 36 k-points, bands at 8 k-points): 17 s on 16 vCPUs (Intel Xeon).", "r²SCAN+rVV10 single point with independent-particle optics (12 atoms, 48 k-points, 24-point k-mesh for the optics, 127 bands, k·p interpolation between the k-points): 1.8 min on 4 vCPUs (Intel Xeon).", "r²SCAN+rVV10 single point with independent-particle optics (12 atoms, 48 k-points, 1 k-point for the optics, 33 empty bands): 39 s on 4 vCPUs (Intel Xeon).", "Together these used 14 vCPU-minutes."]}}